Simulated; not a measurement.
{"formula": "Mo2Ir2PtB5", "space_group": "Imm2", "property": "electric field gradients and quadrupole couplings", "method": {"name": "r²SCAN", "program": "dft", "known_error": "These runs use's own PAW data, which differ from the ground state's."}, "notes": ["The gradients are for atoms at rest. Vzz is the tensor's principal value of largest size. A coupling is the size of eQVzz/h, for the isotope's tabulated quadrupole moment Q (Stone, IAEA, INDC(NDS)-0833, 2021). A site's number counts its element's sites in the structure's order.", "Spin–orbit coupling is left out, which can move the gradients at and beside Ir and Pt. In our tests it moved some heavy elements' by next to nothing, and Bi's in Bi₂Se₃ by over half.", "We haven't compared a gradient at Pt with measurement, so the known error doesn't cover it."], "caution": "Some of these results are doubtful; see the notes after them.", "structure": {"cell": {"a": 2.888, "b": 15.761, "c": 4.717}, "sites": [["Mo", "4d", 0, 0.3465, 0], ["Ir", "4d", 0, 0.0951, 0.0032], ["Pt", "2a", 0, 0, 0.502], ["B", "2b", 0, 0.5, 0.6404], ["B", "4d", 0, 0.2204, 0.8022], ["B", "4d", 0, 0.2211, 0.2003]], "relaxed_in": "r²SCAN", "starting_structure": "a calculated one, made by putting other elements into a structure from the Materials Project or the Crystallography Open Database and relaxing it with the learned potential PET-OMat"}, "values": {"sites": {"Mo": {"Vzz_1e21_V_per_m2": 3.7, "asymmetry": 0.48, "isotope": "95Mo", "quadrupole_coupling_size_MHz": 1.97, "highest_NQR_line_MHz": 0.566}, "Ir": {"Vzz_1e21_V_per_m2": 12.9, "asymmetry": 0.78, "Vzz_axis": "along a", "isotope": "191Ir", "quadrupole_coupling_size_MHz": 255, "highest_NQR_line_MHz": 140}, "Pt": {"Vzz_1e21_V_per_m2": 14.2, "asymmetry": 0.95}, "B1": {"Vzz_1e21_V_per_m2": 0.82, "asymmetry": 0.13, "isotope": "11B", "quadrupole_coupling_size_MHz": 0.809, "highest_NQR_line_MHz": 0.406}, "B2": {"Vzz_1e21_V_per_m2": 0.63, "asymmetry": 0.79, "isotope": "11B", "quadrupole_coupling_size_MHz": 0.622, "highest_NQR_line_MHz": 0.342}, "B3": {"Vzz_1e21_V_per_m2": 0.6, "asymmetry": 0.9, "isotope": "11B", "quadrupole_coupling_size_MHz": 0.593, "highest_NQR_line_MHz": 0.335}}}, "ground_state": {"method": "r²SCAN", "program": "dft", "energy_above_hull_meV_per_atom": 17, "magnetic_order": "none"}, "notes_on_the_results": {"notes": ["By Löwdin's projections in the DFT code, Ir's d orbitals hold 7.78 electrons, and dxy + dx²−y² − (dxz + dyz)/2 − dz² is +0.01, with z along the axis of Vzz. These counts move charge from anions to cations, so they compare only between sites with like neighbours, and to about 0.03 electron. A positive imbalance makes Vzz more positive, but uneven p orbitals, which aren't counted, often outweigh it.", "The gradient at Pt is what is left of large parts that cancel.", "The gradient at Ir is less sure than the known error says.", "At Mo, Pt, B1, B2 and B3, a coarser mesh of k-points may change the gradient by up to a quarter, or by 0.04 × 10²¹ V/m² where it is small.", "Where the asymmetry is near 1, Vzz's sign and axis say little."]}, "run_times": {"this_property": ["r²SCAN single point with electric field gradients (10 atoms, 3,840 k-points): 2.4 min on 4 vCPUs (Intel Xeon).", "r²SCAN single point with electric field gradients on a coarser k-mesh as a check (10 atoms, 1,875 k-points): 38 s on 4 vCPUs (Intel Xeon).", "r²SCAN single point (10 atoms, 972 k-points): 42 s on 4 vCPUs (AMD EPYC).", "Together these used 15 vCPU-minutes."]}}